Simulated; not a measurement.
{"formula": "HfTiO4", "space_group": "P2/c", "property": "point defect", "of": {"defect": "Al on Hf's site"}, "method": {"name": "r²SCAN supercell at one k-point, searched from several starting structures in PBEsol, corrected for its size, and set against HSE06's band edges", "program": "VASP 6.6.1, with our DFT code for the band edges and the permittivity, and pydefect 0.10.1 for the correction", "known_error": "Twenty-four acceptors' levels were 0.26 eV from measured ones on average, and mostly too deep, and localised holes were up to 0.8 eV too deep; formation energies were 0.5 eV off for Schottky and Frenkel pairs, nearly all in halides, and a like calculation of neutral oxygen vacancies was 0.8 eV off."}, "notes": ["Charges from +1 to −1 were calculated, in a supercell of 96 atoms whose images lie 10.3 Å apart. There, at one mean-value k-point, away from Γ, VASP relaxed twelve defect structures with PBEsol, and then, with r²SCAN, the best at each charge that the defect held. A relaxation stops, often at its first step in the second functional, once it is predicted to gain under 4 meV more in the first or 8 meV in the second, and that gain is counted. One that runs out of steps may have up to 50 meV left. The size correction (after Kumagai and Oba) uses a static permittivity of 19 to 44 by axis.", "Only the nearest neighbours are listed, so longer bonds may be left out. In such a compound of Ti, HSE06's gap may be too wide as well as too narrow, and the levels' depths err with it. The edges' error also passes into the formation energies of charged states, and of those with a shallow or localised carrier.", "The remaining notes are on the crystal's structure and ground state.", "In a wide-gap oxide of Ti, V, Nb, Ta, Mo or W, the gap in r²SCAN is typically 0 to 15% below the measured edge of absorption, by our tests."], "caution": "Some of these results are doubtful; see the notes after them.", "structure": {"cell": {"a": 4.884, "b": 5.163, "c": 5.021, "beta": 97}, "sites": [["Hf", "2e", 0, 0.2369, 0.25], ["Ti", "2f", 0.5, 0.6971, 0.25], ["O", "4g", 0.2377, 0.0764, 0.5902], ["O", "4g", 0.2544, 0.4355, 0.9944]], "relaxed_in": "r²SCAN", "starting_structure": "a calculated one from the Alexandria database"}, "values": {"host_band_gap_eV": 4.83, "stable_charges": [0, -1], "further_charges_may_be_stable": true, "transition_levels": [{"charges": "0/-1", "above_valence_band_eV": 0.88, "below_conduction_band_eV": 3.95, "kind": "hole localised at the defect"}], "growth_for_these_energies": {"favours_the_defect": "most", "chemical_potentials_from_elements_at_0_K_eV": {"Al": -6.62, "Hf": -9.21}, "in_equilibrium_with": ["the phases into which the crystal would decompose, in its place", "O₂ gas at 1000 K and 1 bar", "solid HfO₂ from the Materials Project", "solid Al₂O₃ from the Materials Project"]}, "unpaired_electrons": {"0": 1, "-1": 0}, "capture_of_a_carrier": {"charge_before": 0, "captures": "electron", "zero_phonon_line_eV": 3.95, "relaxation_energy_eV": 1.21, "mean_phonon_energy_meV": 57, "huang_rhys_factor": 21.3, "classical_barrier_to_nonradiative_capture_eV": 1.54, "emission_peak_if_radiative_eV": 2.73, "emission_width_at_300_K_eV": 0.69}}, "ground_state": {"method": "r²SCAN", "program": "our DFT code", "energy_above_hull_meV_per_atom": 17, "magnetic_order": "none"}, "notes_on_the_results": {"notes": ["Aligned by the mean electrostatic potential, HSE06's valence-band top lies 0.69 eV below r²SCAN's, and its conduction-band bottom 0.63 eV above r²SCAN's, whose gap is 3.51 eV with the supercell's settings. These values leave out spin–orbit coupling, which hardly changes the ground state's gap. Unless it is said below, a deep level stays put while those edges move, so its depth changes by that edge's shift.", "At the level (0/−1) the hole is localised on a single O (one with 1 Al, 1 Hf and 2 Ti neighbours). Its energy is taken from the orbital that it empties, in the distorted cell with that orbital filled, since r²SCAN would spread it out, and moves with the valence-band top from r²SCAN to HSE06. It isn't known whether the defect can turn positive, since no starting structure put a second hole into the first one's distortion.", "At a charge of −1, it has 5 O at 1.84 to 1.96 Å, where Hf had 8 O at 2.11 to 2.35 Å (of which 3 O are now 2.55 to 3.16 Å away), and lies 0.5 Å off the site. At a charge of 0 the defect has the localised hole. 56% of its orbital is on one O, with 25% in all on two more O nearby. The first O's bond to Al, of 1.95 Å, lengthens by 0.01 Å, its 2 bonds to Ti, of 2.00 to 2.09 Å, lengthen by between 0.12 and 0.22 Å, and its bond to Hf, of 2.71 Å, lengthens by 0.20 Å.", "These energies put the crystal 17 meV per atom above its competing phases of other formulas, which is within the functional's error, so it is taken as level with them, which narrows the chemical potentials' range or fixes them.", "At a charge of 0 the defect can capture an electron from the conduction-band bottom, which frees 3.95 eV. The atoms then move, by 4.2 amu^½ Å in mass-weighted distance, and give 1.21 eV to phonons, so the emission peaks at 2.73 eV. Of that relaxation, 0.30 eV is the correction for the cell's size, mostly for the ions' polarisation beyond it. The motion and its forces are only those within the cell. By the forces that set off that motion, the phonons' mean energy is 57 meV, and so the Huang–Rhys factor is 21. That makes the band 0.62 eV wide at half its height in the cold, and 0.69 eV at 300 K. The two states' parabolas cross 1.5 eV up, which is the classical barrier to capture without light. Any error in HSE06's gap passes into these energies. Stiff modes rule the phonons' mean energy, so the Huang–Rhys factor is a lower bound. The electron is taken from its band's edge, though by this method it first traps itself in this crystal, by 0.55 eV, which would lower the zero-phonon line by as much. In our tests in GaN, this method's emission peaks were 0.15 to 0.9 eV too low.", "At a charge of +1, r²SCAN's own state would be stable. It is left out, since this method can't put a further hole's energy on the same footing as the trapped first one's, so the defect may well turn positive.", "These further numbers aren't settled. A state at a charge of +1 isn't counted, since this method can't put a further, loosely held hole on the same footing as the trapped first one. If it is counted, then by r²SCAN's own states, at +1, 0 and −1, without the trapped one, (+1/−1) lies 0.87 eV above the valence-band top.", "By this method a hole also traps itself in the perfect crystal, by 0.46 eV, so no more than the rest of its depth binds it to the defect.", "O₂ is taken as no richer than at 1000 K and 1 bar, and all else is at 0 K. With the Fermi level less than 0.91 eV below the conduction-band bottom its energy is below zero, so it would form until it had pushed the Fermi level back."]}, "run_times": {"this_property": ["Our DFT code, r²SCAN single point (12 atoms, 90 k-points): 10 s on 4 vCPUs (AMD EPYC).", "Our DFT code, HSE06 single point with band energies (12 atoms, 40 k-points, bands at 5 k-points): 46 s on 16 vCPUs (AMD EPYC).", "Our DFT code, r²SCAN single point with band energies (12 atoms, 160 k-points, bands at 4 k-points): 12 s on 4 vCPUs (AMD EPYC).", "Our DFT code, r²SCAN DFPT Γ-point phonons, permittivity and Born charges with their ground state (12 atoms, 90 k-points, further k-points of its own for the field's response): 23 s on 16 vCPUs (AMD EPYC).", "pydefect, finite-size charge corrections, 26 runs: 2 to 6 s each on 4 vCPUs, summing to 85 s.", "Its runs, timed or not, include those on the perfect crystal, and any on an element, but not those behind its hull of competing phases."]}}